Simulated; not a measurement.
{"title": "Selective deposition: Ru(tmm)(CO)₃ [tricarbonyl(trimethylenemethane)ruthenium] on a layer of the inhibitor PhNMe₂ [N,N-dimethylaniline] on bare Ru(0001)", "layer": {"each_molecule_binds_by": "PhNMe₂ → C₈H₁₀N* + ½ H₂", "molecules_in_the_full_cell": 3, "molecules_per_nm2": 1.9, "note": "The layer is taken as given here, whether or not it would form and last at a process's temperature."}, "notation": "A star marks what is bound to the surface, and an inhibitor's group is written as its formula in square brackets.", "series": [{"series": "Selective deposition: Ru(tmm)(CO)₃ [tricarbonyl(trimethylenemethane)ruthenium] on a layer of PhNMe₂ [N,N-dimethylaniline] on each surface", "what_changes": "the surface"}, {"series": "Selective deposition: each precursor on a layer of PhNMe₂ [N,N-dimethylaniline] on bare Ru(0001)", "what_changes": "the precursor"}, {"series": "Selective deposition: Ru(tmm)(CO)₃ [tricarbonyl(trimethylenemethane)ruthenium] on a layer of each inhibitor on bare Ru(0001)", "what_changes": "the inhibitor"}], "method": {"slab": "The slab was cut from the bulk crystal, with 4 atomic layers. The lowest 2 are held at the bulk's places. Its pattern was then repeated in a wider cell. Learned potentials proposed the layer's packing. For this record DFT relaxed all but the 50 held atoms of the slab's 157 (Ru₁₀₀C₂₄H₃₀N₃), in a periodic cell of 13.49 by 13.49 Å at 120° (1.57 nm²) that is 27.5 Å high. Those atoms and that height are the full layer's.", "dft": "Plane-wave PAW DFT, with a cutoff of 540 eV (around which the plane waves fade out), a 2×2 mesh of k-points shifted from Γ by 0.5 and 0.5 of a step, Gaussian smearing of 0.2 eV and a dipole correction. Each gas is one molecule in a box, at the same cutoff. Structures were converged on r²SCAN+rVV10's own forces, to 0.05 eV/Å, or at worst 0.1, unless a doubt says otherwise, by our optimiser, in which a learned potential only chooses the next point. Each energy is then a single point with a search for lower electronic states, magnetic ones included. The values in optB88-vdW and rev-vdW-DF2 are such single points on r²SCAN+rVV10's structures, and not those methods' own minima or saddles.", "search": "The structures were proposed by the potential PET-MAD (PET-MAD-S 1.6, learned from r²SCAN without spin), with D3(BJ) added. For binding, the whole precursor was dropped on the layer from up to 32 starts, and the lowest were briefly annealed with the layer. A reaction's own start counts as bound too, unless the potential's way in to it has a hump that would hinder it. A lower start behind such a hump is noted, or listed as a reaction if it binds by over 1.8 eV. Each search's energies count from the lowest, in DFT, of a few forms of the layer alone, among them any lower one that it had itself made. These reactions were searched, unless a note says otherwise: up to three sorts with the face itself, at the roomiest places that the layer leaves, and the likeliest of a few sorts of attack on the inhibitor. For each, the precursor was lowered into the layer from up to 32 starts, held with its bonds half made, and annealed. The lowest structures were climbed to saddles, or scanned along those bonds. Where the top was low, the precursor was also drawn back out by stages, to look for a higher point on its way in. DFT then converged the best path's top and its products, but didn't follow the path between them. A saddle has a negative curvature in DFT along the reacting bonds, and may have soft unstable motions besides. Where none was reached, the top is a structure that springs held, without the springs' energy, which can lie above or below the true saddle. Where the way in has a top too, the values are for the one whose free energy at 500 K is estimated to be higher, and each rate takes whichever is higher by its own method and temperature. A second learned potential also annealed some of the best structures, and its structure is used where DFT found that clearly lower. A lower pose or path, or another reaction altogether, may exist.", "states": "All of these are r²SCAN+rVV10's, unless a key names another method. An atom's number is its place in the cell, and a bonded neighbour is any atom within about 1.3 times the sum of the covalent radii, which at a saddle can be a mere contact. Energies count from the surface before the step, with any arriving gas far away. The dipole is the whole cell's, and is positive where its positive end is on top. The room above a site is the mean distance to the inhibitors' nearest heavy atom from points 1.5, 3 and 4.5 Å above it, each counted up to 6 Å. Positions are those of the precursor and the atoms that hold it, with the vacuum along +z.", "rates": "Rates are by transition-state theory, from each named method's energies on r²SCAN+rVV10's structures, with a value for each temperature. The spread is the range of the methods' logarithms. rev-vdW-DF2 and optB88-vdW are close kin, so their agreement shows little. Gases are ideal, with their translation, rigid rotation, symmetry number and spin. Estimated vibrations come from a rule of ours, which turns a gas's rigid motions into soft vibrations and is fitted to calculated ones, so their prefactors are only typical ones. On 919 calculated states, most of them outside that fit, it misses the free energy's thermal part by 12% on average (about 13-fold in a rate at 280 °C), and by far more with bulky ligands, so it's shifted to match a like calculated state where there is one. For a bulky precursor that is bonded or reacting on an insulator's layer, that shift instead comes from fits of ours to how tightly its structure is held, made on about 4,000 calculated states. With each face left out in turn, they miss those states' thermal part by 5% on average (about threefold in a rate at 250 °C). They're less sure in the most crowded states, and at a top that is no saddle. On a conductor's layer the same fits are used, and are less sure, since they were made on insulators. They're corrected there by half of their mean miss on the clean face, for that precursor or else for others. Every site is taken to cover 0.2 nm², to match the calculated one, to ignore its neighbours and to trap each molecule that strikes it while it's empty. Desorption follows from that by detailed balance. “At once” marks a constant over kT/h, about 10¹³ s⁻¹, where this theory fails and no spread is given. A reaction's rate is how fast an unreacted site is converted for good, if that were its only reaction. A product can fall back until its by-product leaves, or until a further step uses it up, which is assumed to take a second. Only the time that a site spends unreacted is counted, so a rate can exceed that step's. A reaction with no barrier, whose product lies below the bound molecule, is taken straight from the gas, with no wait as that molecule, so its rate is an upper limit. An H atom that splits off an arriving molecule on a metal is assumed not to return. The rate includes the wait for a molecule, so it can't exceed the collisions, and methods that all reach that limit may still differ on the barrier. Tunnelling, other conformers and a weakly bound molecule's free gliding are left out, so the spread isn't the whole error. These are single steps on an ideal face, and not rates of growth."}, "known_errors": ["This method's transition states missed our check against measurements: r²SCAN+rVV10 put 18 of 19, mostly of small molecules on silicon and metals, lower against the gas than experiments do, and was off by 0.38 eV on average (76% of their mean size, or 3.7 decades in a rate at 250 °C), and rev-vdW-DF2 by 0.30 eV (59%). A second check judged r²SCAN+rVV10's mean errors by pass marks that we fixed beforehand. Its measurements are mostly of small molecules, and its desorptions mostly of weakly bound ones, near 200 K. The 55 free-energy barriers to desorption from metals were 22% off, mostly too high, which passes, but is no better than guessing one value for all (rev-vdW-DF2 was 30% off, mostly too low, and misses). Without Au and Ag r²SCAN+rVV10's error is 32%, which would miss. The 31 on bare oxides and graphite were 18% off, which passes (rev-vdW-DF2 was 29% off, and misses). The 20 prefactors of desorption were 1.5 decades off, mostly too high, which only just passes, but is no better than guessing one value for all. The 16 free-energy barriers to a first reaction on metals were 26% off, mostly too low, which misses (rev-vdW-DF2 was 26% off, mostly too low, and misses). The 14 free-energy barriers to a layer's decomposition on metals were 51% off, mostly too high, which misses, and is no better than guessing one value for all (rev-vdW-DF2 was 50% off, and misses). The worst was four times too high, in a perfect layer that left its fragments no free site, and 3 more layers gave no value. The 10 chances that a precursor reacts at a collision were 4.2 decades off, too high in 8, which misses, and is no better than guessing one value for all (rev-vdW-DF2 was 4.0 decades off, too high in 8, and misses). About half of those references are our estimates from the dose that saturates a face, whereas the calculation is for its best site. The 12 chances that H₂ or CH₄ reacts at a collision with a metal were 1.6 decades off, too high in 12, which passes (rev-vdW-DF2 was 1.0 decades off, too high in 10, and passes). The 43 full layers' densities were 27% off, which misses. On metals the outcome was right for 42 of 43 molecules that react on heating, and 18 of 27 that leave whole, which misses. Another 5 of its slowest cases hadn't ended. No rate was checked for a precursor of Mo, Ru or Hf, on a native oxide, or for any precursor on a layer.", "The layer is one packing in a small periodic cell, on an ideal slab, and a missing molecule repeats in every cell. A real layer has a range of gaps, and boundaries and dirt, and can spread aside to make room. A co-reactant can also change it, as by hydrolysing a silane's remaining ligands. So these numbers don't say whether a real film grows. No barrier in a layer has been checked against a measurement.", "Forty cases on layers were searched again, from another seed and with twice the effort. In r²SCAN+rVV10, 76 bound states moved by 0.06 eV on average (5% of the binding), and three were lower by 0.2 to 0.9 eV. 126 reactions' tops moved by 0.15 eV (13% of their mean distance from the gas's level): 12 were lower by 0.2 to 1.3 eV, and 14 higher by 0.2 to 1.0. So the fastest rate at 250 °C moved over a hundredfold on 17 of 75 faces. Both searches share their potentials and their rules for sites, and can miss the same path.", "Outside the rates, energies are electronic ones, extrapolated to no smearing, with no zero-point, thermal or entropy terms and no spin–orbit coupling. They hold for this slab and coverage, and the slab's size wasn't varied for this case.", "These are calculated steps on ideal slabs, and no forecast of whether or where a film grows, even where the methods agree. A rule that we built on such steps called 22 of 50 published cases of selective deposition rightly (44%), where always saying “no selectivity” gets 25."], "on_the_full_layer": {"the_layer_alone": {"room_above_the_roomiest_site_Å": 3.2, "work_function_eV": 2.98, "dipole_e_Å": 1.86}, "binding": {"value": {"quantity": "adsorption energy of the whole precursor, which is negative where it binds", "eV": {"r²SCAN+rVV10": -0.61, "optB88-vdW": -0.68, "rev-vdW-DF2": -0.47}, "agreement": "The slab's 3 methods with dispersion agree on the sign, and span 0.21 eV, or 34% of r²SCAN+rVV10's value."}, "held_by": "no bond or hydrogen bond, going by distances", "shortest_distances_Å": {"its O to an inhibitor's H": 2.5}, "height_of_its_Ru_above_the_undisturbed_layer's_highest_heavy_atom_Å": 2.6, "bader_charge_of_the_bound_molecule_e": -0.03}, "reactions": [{"sort": "scission of its Ru–CO bond", "equation": "Ru(tmm)(CO)₃ → Ru(tmm)(CO)₂* + CO*"}, {"sort": "scission of one of its C–H bonds", "equation": "Ru(tmm)(CO)₃ → C₇H₅O₃Ru* + H*, by C–H scission", "outcome": "DFT converged a saddle, which in the learned potential leads from the whole precursor to the products.", "doubts": ["Some of these results are doubtful; see the notes after them."], "values": [{"quantity": "energy of the saddle, from the layer and the gas apart", "eV": {"r²SCAN+rVV10": 1.13, "optB88-vdW": 1.21, "rev-vdW-DF2": 1.28}, "agreement": "The slab's 3 methods with dispersion agree on the sign, and span 0.15 eV, or 13% of r²SCAN+rVV10's value."}, {"quantity": "barrier, from the bound precursor to the saddle", "eV": {"r²SCAN+rVV10": 1.74, "optB88-vdW": 1.89, "rev-vdW-DF2": 1.75}, "agreement": "The slab's 3 methods with dispersion span 0.15 eV, or 9% of r²SCAN+rVV10's value."}, {"quantity": "that top less the same reaction's on the clean face, each from its own reactants apart, in its own cell and at its own best site, which needn't be the same one", "eV": {"r²SCAN+rVV10": 5.04, "optB88-vdW": 4.1, "rev-vdW-DF2": 4.56}, "agreement": "The slab's 3 methods with dispersion agree on the sign, and span 0.94 eV, or 19% of r²SCAN+rVV10's value."}, {"quantity": "reaction energy with all the products on the surface, from the layer and the gas apart", "eV": {"r²SCAN+rVV10": 0.63, "optB88-vdW": 0.86, "rev-vdW-DF2": 0.86}, "agreement": "The slab's 3 methods with dispersion agree on the sign, and span 0.23 eV, or 37% of r²SCAN+rVV10's value."}], "states": [{"state": "the reaction's top", "energy_eV": 1.13, "lengths_Å": {"C159–H163": 1.62, "H163–Ru88": 1.7, "C159–Ru88": 2.1}, "height_of_its_Ru_above_the_undisturbed_layer's_highest_heavy_atom_Å": 1.7, "bonded_neighbours_Å": {"Ru88": "H163 1.70, C159 2.10, 9 Ru at 2.67 to 2.76", "C159": "H164 1.09, C160 1.42, Ru88 2.10", "H163": "Ru88 1.70"}, "bader_charges_e": {"Ru88": 0.14, "C159": -0.26, "H163": -0.04}, "work_function_eV": 3.98, "dipole_e_Å": 0.99}, {"state": "the products on the surface", "energy_eV": 0.63, "lengths_Å": {"C159–H163": 2.88, "H163–Ru88": 1.81, "C159–Ru88": 2.05}, "height_of_its_Ru_above_the_undisturbed_layer's_highest_heavy_atom_Å": 1.4, "bonded_neighbours_Å": {"Ru88": "H163 1.81, C159 2.05, 9 Ru at 2.58 to 2.79", "C159": "H164 1.17, C160 1.46, Ru88 2.05, Ru84 2.24, Ru89 2.37", "H163": "Ru88 1.81, Ru92 1.85, Ru87 1.87"}, "bader_charges_e": {"Ru88": 0.21, "C159": -0.36, "H163": -0.23}, "work_function_eV": 4.13, "dipole_e_Å": 0.86}], "notes_on_the_results": {"doubts": ["The search moved inhibitors by up to 1.6 Å across the face, and the energies include that. No barrier to those moves was calculated, so the layer may block more than this shows."]}}], "not_searched": ["No attack on the inhibitor was searched, since none of the usual sorts suits it and this precursor."], "rates": {"celsius": [150, 250, 350], "gas_pressure_Pa": 10, "log10_collisions_with_a_site_per_second": [4.2, 4.2, 4.1], "the_whole_molecule": {"vibrations": "estimated", "entropy_of_adsorption_J_per_mol_K_at_250_C_and_1_bar": -184, "desorption": {"log10_prefactor_per_second_at_250_C": 17.6, "arrhenius_activation_energy_eV_at_250_C": {"r²SCAN+rVV10": 0.5, "optB88-vdW": 0.56}, "log10_rate_constant_per_second": {"r²SCAN+rVV10": [11.6, 12.8, "at once"], "rev-vdW-DF2": ["at once", "at once", "at once"], "optB88-vdW": [10.8, 12.1, 13.0]}}, "log10_share_of_sites_taken_if_it_did_not_react": {"r²SCAN+rVV10": [-7.4, -8.6, -9.4], "rev-vdW-DF2": [-9.1, -10.0, -10.5], "optB88-vdW": [-6.6, -8.0, -8.9], "spread": [2.5, 2.0, 1.6]}}, "reactions": [{"equation": "Ru(tmm)(CO)₃ → Ru(tmm)(CO)₂* + CO*"}, {"equation": "Ru(tmm)(CO)₃ → C₇H₅O₃Ru* + H*, by C–H scission", "note": "By r²SCAN+rVV10 at 150 °C its H could return within a second, so its rate holds only if that H is carried off.", "vibrations": "estimated", "over_its_transition_state_from_the_bound_molecule": {"log10_prefactor_per_second_at_250_C": 11.7, "log10_rate_constant_per_second": {"r²SCAN+rVV10": [-6.4, -2.9, -0.6], "rev-vdW-DF2": [-6.6, -3.1, -0.7], "optB88-vdW": [-8.2, -4.4, -1.8], "spread": [1.8, 1.5, 1.2]}}, "log10_rate_per_site_per_second_if_it_were_the_only_reaction": {"r²SCAN+rVV10": [-13.8, -11.5, -10.0], "rev-vdW-DF2": [-15.6, -13.0, -11.2], "optB88-vdW": [-14.8, -12.3, -10.6], "spread": [1.8, 1.5, 1.2]}}]}}, "on_the_layer_with_one_molecule_missing": {"the_layer_alone": {"room_above_the_roomiest_site_Å": 5.1, "work_function_eV": 3.38, "dipole_e_Å": 1.54}, "binding": {"value": {"quantity": "adsorption energy of the whole precursor, which is negative where it binds", "eV": {"r²SCAN+rVV10": -1.03, "optB88-vdW": -0.77, "rev-vdW-DF2": -0.73}, "agreement": "The slab's 3 methods with dispersion agree on the sign, and span 0.30 eV, or 29% of r²SCAN+rVV10's value."}, "held_by": "bonding of its C to the face's Ru", "shortest_distances_Å": {"its C to the face's Ru": 2.2}, "height_of_its_Ru_above_the_undisturbed_layer's_highest_heavy_atom_Å": 0.9, "bader_charge_of_the_bound_molecule_e": -0.34}, "reactions": [{"sort": "scission of its Ru–CO bond", "equation": "Ru(tmm)(CO)₃ → Ru(tmm)(CO)₂* + CO*", "outcome": "DFT converged a saddle, which in the learned potential leads from the whole precursor to the products. On the way in between the inhibitors, the potential found no hump that lay above both its own top of the reaction and a level 1.1 eV under the gas. That top lies below the bound precursor, so no barrier from there was found.", "values": [{"quantity": "energy of the saddle, from the layer and the gas apart", "eV": {"r²SCAN+rVV10": -4.26, "optB88-vdW": -3.47, "rev-vdW-DF2": -3.62}, "agreement": "The slab's 3 methods with dispersion agree on the sign, and span 0.79 eV, or 19% of r²SCAN+rVV10's value."}, {"quantity": "that top less the same reaction's on the clean face, each from its own reactants apart, in its own cell and at its own best site, which needn't be the same one", "eV": {"r²SCAN+rVV10": -0.32, "optB88-vdW": -0.32, "rev-vdW-DF2": -0.28}, "agreement": "The slab's 3 methods with dispersion agree on the sign, and span 0.04 eV, or 12% of r²SCAN+rVV10's value."}, {"quantity": "reaction energy with all the products on the surface, from the layer and the gas apart", "eV": {"r²SCAN+rVV10": -4.43, "optB88-vdW": -3.64, "rev-vdW-DF2": -3.82}, "agreement": "The slab's 3 methods with dispersion agree on the sign, and span 0.79 eV, or 18% of r²SCAN+rVV10's value."}], "states": [{"state": "the reaction's top", "energy_eV": -4.26, "lengths_Å": {"Ru139–C154": 2.88, "Ru139–Ru82": 2.8, "C154–Ru82": 1.87}, "height_of_its_Ru_above_the_undisturbed_layer's_highest_heavy_atom_Å": -1.0, "bonded_neighbours_Å": {"Ru82": "C154 1.87, 10 Ru at 2.67 to 2.80", "Ru139": "C150 1.87, C152 2.01, C140 2.16, C141 2.20, C142 2.24, Ru87 2.59, Ru86 2.78, Ru82 2.80", "C154": "O155 1.18, Ru82 1.87"}, "bader_charges_e": {"Ru82": 0.1, "Ru139": 0.65, "C154": 0.73}, "work_function_eV": 3.68, "dipole_e_Å": 1.25}, {"state": "the products on the surface", "energy_eV": -4.43, "lengths_Å": {"Ru139–C154": 3.39, "Ru139–Ru82": 2.78, "C154–Ru82": 2.02}, "height_of_its_Ru_above_the_undisturbed_layer's_highest_heavy_atom_Å": -1.0, "bonded_neighbours_Å": {"Ru82": "C154 2.02, 10 Ru at 2.63 to 2.78", "Ru139": "C150 1.86, C152 1.99, C140 2.18, C141 2.21, C142 2.25, Ru87 2.56, Ru86 2.76, Ru82 2.78", "C154": "O155 1.21, Ru82 2.02, Ru78 2.11, Ru77 2.15"}, "bader_charges_e": {"Ru82": 0.08, "Ru139": 0.62, "C154": 0.56}, "work_function_eV": 3.71, "dipole_e_Å": 1.23}], "positions_Å": {"the reaction's top": "Ru82 8.12 3.07 12.52; Ru86 9.39 5.45 12.42; Ru87 6.77 5.43 12.34; Ru88 4.07 5.47 12.30; Ru90 12.10 5.44 12.31; Ru95 10.77 7.76 12.29; Ru139 7.82 4.88 14.64; C140 8.68 6.62 15.60; C141 9.76 5.80 15.13; C142 9.77 4.48 15.66; C143 10.65 6.22 14.02; H144 8.53 7.59 15.12; H145 8.46 6.61 16.67; H146 10.42 3.74 15.22; H147 9.55 4.35 16.72; H148 11.68 5.76 14.21; H149 10.78 7.35 14.16; C150 6.98 4.14 16.14; O151 6.42 3.65 17.01; C152 5.92 5.34 14.13; O153 4.76 5.37 14.52; C154 8.04 2.06 14.09; O155 8.03 1.47 15.12"}}, {"sort": "the reaction of a pose as DFT relaxed it", "equation": "Ru(tmm)(CO)₃ → its products* (Ru–C parted)", "outcome": "A pose that the learned potential had reached from the gas, with springs keeping the precursor whole, reacted as DFT relaxed it. No barrier before that pose was searched for.", "values": [{"quantity": "reaction energy with all the products on the surface, from the layer and the gas apart", "eV": {"r²SCAN+rVV10": -4.27, "optB88-vdW": -3.5, "rev-vdW-DF2": -3.62}, "agreement": "The slab's 3 methods with dispersion agree on the sign, and span 0.77 eV, or 18% of r²SCAN+rVV10's value."}], "states": [{"state": "the products on the surface", "energy_eV": -4.27, "height_of_its_Ru_above_the_undisturbed_layer's_highest_heavy_atom_Å": -0.9, "bonded_neighbours_Å": {"Ru139": "C150 1.87, C154 2.03, C142 2.16, C141 2.21, C140 2.23, Ru87 2.61, Ru82 2.79, Ru86 2.80"}, "bader_charges_e": {"Ru139": 0.66}, "work_function_eV": 3.67, "dipole_e_Å": 1.26}]}], "not_searched": ["No further reaction was searched, since in the learned potential the precursor reacts freely with the face itself."], "rates": {"celsius": [150, 250, 350], "gas_pressure_Pa": 10, "log10_collisions_with_a_site_per_second": [4.2, 4.2, 4.1], "the_whole_molecule": {"vibrations": "estimated", "entropy_of_adsorption_J_per_mol_K_at_250_C_and_1_bar": -186, "desorption": {"log10_prefactor_per_second_at_250_C": 17.7, "arrhenius_activation_energy_eV_at_250_C": {"r²SCAN+rVV10": 1.02, "rev-vdW-DF2": 0.71, "optB88-vdW": 0.75}, "log10_rate_constant_per_second": {"r²SCAN+rVV10": [5.5, 7.9, 9.4], "rev-vdW-DF2": [9.1, 10.8, 11.9], "optB88-vdW": [8.7, 10.4, 11.5], "spread": [3.6, 2.9, 2.5]}}, "log10_share_of_sites_taken_if_it_did_not_react": {"r²SCAN+rVV10": [-1.3, -3.7, -5.3], "rev-vdW-DF2": [-4.9, -6.6, -7.7], "optB88-vdW": [-4.4, -6.2, -7.4], "spread": [3.6, 2.9, 2.4]}}, "reactions": [{"equation": "Ru(tmm)(CO)₃ → Ru(tmm)(CO)₂* + CO*", "vibrations": "estimated", "over_its_transition_state_from_the_bound_molecule": {"log10_rate_constant_per_second": {"r²SCAN+rVV10": ["at once", "at once", "at once"], "rev-vdW-DF2": ["at once", "at once", "at once"], "optB88-vdW": ["at once", "at once", "at once"]}}, "log10_reverse_rate_constant_per_second": {"r²SCAN+rVV10": [11.2, 11.5, 11.7], "rev-vdW-DF2": [10.8, 11.2, 11.5], "optB88-vdW": [11.2, 11.5, 11.7], "spread": [0.4, 0.3, 0.2]}, "log10_chance_that_a_colliding_molecule_reacts_before_it_leaves": {"r²SCAN+rVV10": [0.0, 0.0, 0.0], "rev-vdW-DF2": [0.0, 0.0, 0.0], "optB88-vdW": [0.0, 0.0, 0.0], "spread": [0.0, 0.0, 0.0]}, "log10_rate_per_site_per_second_if_it_were_the_only_reaction": {"r²SCAN+rVV10": [4.2, 4.2, 4.1], "rev-vdW-DF2": [4.2, 4.2, 4.1], "optB88-vdW": [4.2, 4.2, 4.1], "spread": [0.0, 0.0, 0.0]}}, {"equation": "Ru(tmm)(CO)₃ → its products* (Ru–C parted)", "note": "No barrier was found on the path to its product, so its rate is an upper limit.", "vibrations": "estimated", "log10_rate_per_site_per_second_if_it_were_the_only_reaction": {"r²SCAN+rVV10": [4.2, 4.2, 4.1], "rev-vdW-DF2": [4.2, 4.2, 4.1], "optB88-vdW": [4.2, 4.2, 4.1], "spread": [0.0, 0.0, 0.0]}}]}}, "run_times": ["annealing of the layer with the learned potential PET-MAD and D3(BJ), 2 runs (138 to 157 atoms): 305 to 439 s each on 16 vCPUs (AMD EPYC, Intel Xeon).", "search for the precursor's poses on the layer with the learned potential PET-MAD and D3(BJ), 2 runs (155 to 174 atoms): 663 to 854 s each on 16 vCPUs (AMD EPYC, Intel Xeon).", "search for the precursor's reaction in the layer with the learned potential PET-MAD and D3(BJ), 3 runs (155 to 174 atoms): 1,360 to 3,692 s each on 16 vCPUs (AMD EPYC, Intel Xeon).", "r²SCAN+rVV10 relaxation of a molecule in the DFT code, with the learned potential PET-MAD choosing the steps (17 atoms): 42 s on 8 vCPUs (AMD EPYC).", "r²SCAN+rVV10 single point of a molecule in the DFT code, with a search for lower electronic states (17 atoms): 45 s on 8 vCPUs (AMD EPYC).", "r²SCAN+rVV10 relaxation, with the learned potential PET-MAD choosing the steps, 11 runs (138 to 174 atoms): 87 to 1,255 s each on 16 vCPUs (AMD EPYC, Intel Xeon).", "anneals by molecular dynamics, and relaxations with a learned potential, and not DFT, 6 runs (155 to 174 atoms): 75 to 186 s each on one shared H100.", "r²SCAN+rVV10 single point, with a search for lower electronic states, 12 runs (138 to 174 atoms): 1,734 to 5,958 s each on 16 vCPUs (AMD EPYC, Intel Xeon).", "r²SCAN+rVV10 search for a saddle in the DFT code, with the learned potential PET-MAD choosing the steps, 4 runs (155 to 174 atoms): 607 to 1,089 s each on 16 vCPUs (AMD EPYC, Intel Xeon).", "r²SCAN+rVV10 held relaxation, with the learned potential PET-MAD choosing the steps (174 atoms): 1,046 s on 16 vCPUs (Intel Xeon).", "rev-vdW-DF2 single point, with a search for lower electronic states, 12 runs (138 to 174 atoms): 776 to 4,376 s each on 16 vCPUs (AMD EPYC, Intel Xeon).", "optB88-vdW single point, with a search for lower electronic states, 12 runs (138 to 174 atoms): 714 to 2,657 s each on 16 vCPUs (AMD EPYC, Intel Xeon).", "rev-vdW-DF2 single point of a molecule in the DFT code, with a search for lower electronic states (17 atoms): 36 s on 8 vCPUs (AMD EPYC).", "optB88-vdW single point of a molecule in the DFT code, with a search for lower electronic states (17 atoms): 38 s on 8 vCPUs (AMD EPYC)."]}